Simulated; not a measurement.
{"formula": "HfZr3O8", "space_group": "P1", "property": "point defect", "of": {"defect": "Al on Zr's site", "site": ["Zr", "1a", 0.534, 0.9992, 0.501]}, "method": {"name": "r²SCAN supercell at one k-point, searched from several starting structures in PBEsol, relaxed in VASP, given its energies by single points in our DFT code, corrected for its size, and set against HSE06's band edges, with VASP's changes of energy in a larger supercell of 192 atoms", "program": "VASP 6.6.1 for the supercells' structures, with our DFT code for their energies, our DFT code for the band edges and the permittivity, and pydefect 0.10.1 for the correction", "known_error": "Twenty-four acceptors' levels were 0.26 eV from measured ones on average, and mostly too deep; formation energies were 0.5 eV off for Schottky and Frenkel pairs, nearly all in halides, and a like calculation of neutral oxygen vacancies was 0.8 eV off; those tests had no larger supercell, with which 21 acceptors' error fell from 0.22 to 0.16 eV. All those tests but the oxygen vacancies' had VASP's energies for the supercells, and not our DFT code's. The cells weren't relaxed again in our DFT code, which would usually change the energies only slightly. A capture's relaxation and emission peak are more sensitive to that."}, "notes": ["The remaining notes are on the crystal's structure and ground state.", "The gap in r²SCAN is typically 20 to 30% too narrow, by our tests."], "structure": {"cell": {"a": 5.062, "b": 5.088, "c": 5.276, "alpha": 89.92, "beta": 89.98, "gamma": 89.85}, "sites": [["Hf", "1a", 0, 0, 0], ["Zr", "1a", 0.0015, 0.4996, 0.5627], ["Zr", "1a", 0.534, 0.9992, 0.501], ["Zr", "1a", 0.5339, 0.4999, 0.0624], ["O", "1a", 0.1996, 0.8585, 0.6688], ["O", "1a", 0.2, 0.3551, 0.8999], ["O", "1a", 0.3337, 0.8597, 0.1672], ["O", "1a", 0.3392, 0.361, 0.4006], ["O", "1a", 0.732, 0.7508, 0.8025], ["O", "1a", 0.7329, 0.2495, 0.7626], ["O", "1a", 0.8059, 0.7519, 0.3005], ["O", "1a", 0.807, 0.2502, 0.261]], "relaxed_in": "r²SCAN", "starting_structure": "an ordered model of a disordered alloy, made by putting other elements into a structure from the Materials Project or the Crystallography Open Database and relaxing it with the learned potential PET-OMat"}, "values": {"host_band_gap_eV": 5.54, "stable_charges": [1, -1], "transition_levels": [{"charges": "+1/-1", "above_valence_band_eV": 1.24, "below_conduction_band_eV": 4.3}], "formation_energy_with_fermi_level_at_valence_band_top_eV": {"+1": 1.33, "0": 2.68, "-1": 3.81}, "formation_energy_with_fermi_level_in_mid_gap_eV": 1.04, "growth_for_these_energies": {"favours_the_defect": "most", "chemical_potentials_from_elements_at_0_K_eV": {"Al": -6.62, "Zr": -9.03}, "in_equilibrium_with": ["the phases into which the crystal would decompose, in its place", "O₂ gas at 1000 K and 1 bar", "solid HfO₂ from the Materials Project", "solid Al₂O₃ from the Materials Project"]}, "capture_of_a_carrier": {"charge_before": 0, "captures": "electron", "zero_phonon_line_eV": 4.41, "relaxation_energy_eV": null, "mean_phonon_energy_meV": null, "huang_rhys_factor": null, "classical_barrier_to_nonradiative_capture_eV": null, "emission_peak_if_radiative_eV": null, "emission_width_at_300_K_eV": null}}, "ground_state": {"method": "r²SCAN", "program": "our DFT code", "energy_above_hull_meV_per_atom": 18, "magnetic_order": "none"}, "notes_on_the_results": {"notes": ["Charges from +1 to −1 were calculated, in a supercell of 96 atoms whose images lie 10.6 Å apart. There, at one mean-value k-point, away from Γ, VASP relaxed 72 defect structures with PBEsol, and then, with r²SCAN, the best at each charge that the defect held. A relaxation stops, often at its first step in the second functional, once it is predicted to gain under 4 meV more in the first or 8 meV in the second, and that gain is counted. One that runs out of steps may have up to 50 meV left. The size correction (after Kumagai and Oba) uses a static permittivity of 21 to 27 by axis. Each of three sites of Zr had its own search through the charges. The numbers here are for the site Zr2, on which the defect costs least in r²SCAN, to within 0.05 eV, at a charge of +1.", "Aligned by the mean electrostatic potential, HSE06's valence-band top lies 0.73 eV below r²SCAN's, and its conduction-band bottom 0.39 eV above r²SCAN's, whose gap is 4.42 eV with the supercell's settings. These values leave out spin–orbit coupling, which hardly changes the ground state's gap. Unless it is said below, a deep level stays put while those edges move, so its depth changes by that edge's shift.", "The formation energies and levels are from single points in our DFT code with r²SCAN, at the same k-point, on the structures that VASP relaxed: the perfect cell's and the defect's at charges of +1, 0 and −1. The elements' energies are our DFT code's too, as the chemical potentials are. The structures, the spins, the orbitals that decide which states count, the changes in the larger supercell and the relaxation that follows a capture are VASP's. So are r²SCAN's own gap and band edges above, and the energy by which the perfect crystal traps a carrier, which therefore compares only roughly with the energies here. Any other structure's energy is VASP's, plus the two codes' difference at the nearest of those charges.", "With r²SCAN, VASP also relaxed the states that are stable or nearly so in a larger supercell, of 192 atoms whose images lie 14.3 Å apart, and corrected them likewise. That changed their energies by −0.01 eV at +1, +0.01 eV at 0 and +0.02 eV at −1. The results include those changes, while the structures, the relaxation that follows a capture and any other state's energy are the first cell's. Counting from the valence-band top, the first cell alone gave (+1/−1) at 1.23 eV.", "The level (+1/−1) takes more than one electron at once (negative U), and there the charge 0 lies 0.11 eV higher.", "At a charge of −1, it has 6 O at 1.91 to 2.19 Å, where Zr had 7 O at 2.04 to 2.27 Å (of which 1 O is now 2.82 Å away). At a charge of +1, it has 6 O at 1.84 to 2.24 Å, where Zr had 7 O at 2.04 to 2.27 Å (of which 1 O is now 2.71 Å away), and lies 0.5 Å off the site, and one O atom has moved 1.0 Å off its site.", "These energies put the crystal 18 meV per atom above its competing phases of other formulas, which is within the functional's error, so it is taken as level with them, which narrows the chemical potentials' range or fixes them.", "At a charge of 0 the defect can capture an electron from the conduction-band bottom, which frees 4.41 eV. The energy that the atoms then give to phonons is too sensitive to the small forces that were left on the initial structure, so it isn't given, and nor is what follows from it. Any error in HSE06's gap passes into these energies. This capture is at the level (0/−1), 1.13 eV above the valence-band top and 4.41 eV below the conduction-band bottom. That isn't among the levels above, since the state at a charge of 0 misses being stable by 0.11 eV where it comes nearest. In that state, with one unpaired electron and 80% of the atoms' spin on two O, it has 6 O at 1.92 to 2.02 Å, where Zr had 7 O at 2.04 to 2.27 Å (of which 1 O is now 2.82 Å away), and lies 0.3 Å off the site. The electron is taken from its band's edge, though by this method it first traps itself in this crystal, by 0.32 eV, which would lower the zero-phonon line by as much.", "The levels on the other sites are only for information, and are from r²SCAN's energies in the first supercell, counted from HSE06's valence-band top. On Zr1 it costs 0.03 eV less in mid-gap, and has (+1/−1) at 1.16 eV. On Zr3 it costs 0.02 eV less in mid-gap, and has (+1/−1) at 1.19 eV.", "O₂ is taken as no richer than at 1000 K and 1 bar, and all else is at 0 K. With the Fermi level less than 1.73 eV below the conduction-band bottom its energy is below zero, so it would form until it had pushed the Fermi level back.", "This Al has no valence electron left to give once the defect's charge is −1, so at +1 the further holes are on the host's atoms, some of which may have formed a new bond. Only the nearest neighbours are listed, so longer bonds may be left out. An element's sites are numbered in the order in which the structure lists them. HSE06 often makes so wide a gap too narrow, by a few tenths of an eV or, in the widest, by over 2 eV, so levels may lie further from one edge or both than is given, and one just inside the true gap may be missed. The edges' error also passes into the formation energies of charged states, and of those with a shallow or localised carrier."]}, "run_times": {"this_property": ["Our DFT code, r²SCAN single point, 5 runs: from 7 s (12 atoms, 72 k-points) to 2.1 min (96 atoms, 1 k-point) on 4 vCPUs, summing to 5.0 min.", "Our DFT code, HSE06 single point with band energies (12 atoms, 36 k-points, bands at 8 k-points): 76 s on 16 vCPUs (AMD EPYC).", "Our DFT code, r²SCAN single point with band energies (12 atoms, 128 k-points, bands at 4 k-points): 14 s on 4 vCPUs (Intel Xeon 6975P-C).", "Our DFT code, r²SCAN DFPT Γ-point phonons, permittivity and Born charges with their ground state (12 atoms, 72 k-points, further k-points of its own for the field's response): 3.4 min on 4 vCPUs (Intel Xeon Platinum 8259CL).", "pydefect, finite-size charge corrections, 73 runs: 2 to 3 s each on 4 vCPUs, summing to 3.1 min.", "Its runs, timed or not, include those on the perfect crystal, and any on an element, but not those behind its hull of competing phases."]}}